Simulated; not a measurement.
{"formula": "CoZn", "space_group": "P4/nmm", "property": "magnetic ground state among collinear orders", "method": {"name": "r²SCAN", "program": "dft", "known_error": "On metals of V to Ni other than oxides and halides in our tests, it told rightly whether a magnet has a net moment or is an antiferromagnet in 82 of 96, made strong magnets' net moments 14% too large on average, and gave moments to 13 of 22 that have no magnetic order. Its competing phases and elements may have used any of our builds. Put on one zero, their energies agreed within 0.13 meV per atom in nine of ten, but about one magnetic run in fifty ended in another state."}, "notes": ["The moments are spins alone, and a site's is that within a sphere whose radius is about 0.4 of its atom's shortest bond.", "Moments that are too large can reverse the polarisation's sign, as they do in iron.", "r²SCAN puts the magnetic metals Cr, Fe and Co too low in energy beside many of their compounds, so one that has been made can seem unstable, most of all where that element is among its competing phases.", "In our tests r²SCAN made most magnetic metals' net moments too large, a few by over half. A weak moment can be several times too large, and even a large one may not be real."], "caution": "Some of these results are doubtful; see the notes after them.", "structure": {"origin_choice": 2, "cell": {"a": 2.771, "c": 6.366}, "sites": [["Co", "2c", 0.25, 0.25, 0.1026], ["Zn", "2c", 0.25, 0.25, 0.6429]], "relaxed_in": "r²SCAN", "starting_structure": "a calculated one from the Alexandria database"}, "values": {"magnetic_order": "ferromagnetic", "kind_of_order_is_decided_in_this_method": true, "net_moment_μB_per_formula_unit": 1.76, "magnetisation_T": 0.84, "site_moments_μB": {"Co": 1.88}, "spin_polarisation_at_fermi_level_percent": -56, "list_of_orders": [{"order": "parallel spins", "energy_meV_per_magnetic_atom": 0}, {"order": "spins opposed in none of the Co–Co pairs at 2.36 Å, all at 5.53 Å and all at 6.55 Å", "energy_meV_per_magnetic_atom": 14.3}, {"order": "spins opposed in 1/4 of the Co–Co pairs at 2.36 Å, 3/4 at 5.53 Å and all at 6.55 Å", "energy_meV_per_magnetic_atom": 131}, {"order": "spins opposed in 1/4 of the Co–Co pairs at 2.36 Å, 1/4 at 5.53 Å and none at 6.55 Å", "energy_meV_per_magnetic_atom": 157}, {"order": "spins opposed in all of the Co–Co pairs at 2.36 Å, none at 5.53 Å and all at 6.55 Å (1.5 μB on Co)", "energy_meV_per_magnetic_atom": 287}]}, "ground_state": {"method": "r²SCAN", "program": "dft", "energy_above_hull_meV_per_atom": 59}, "notes_on_the_results": {"notes": ["By their coarse meshes of k-points, the list's energies can be several meV off.", "The polarisation is averaged over about 0.1 eV, and is negative since it favours the minority spin.", "This is the lowest state found from 17 collinear starts. The list's distances and energies, per Co, are from rougher runs with fewer k-points, on the structure to which parallel spins first relaxed. One opposed order ends in a cell of another shape, which differs from this one by a strain of up to 9%, and lies 12.9 meV per Co above this state. That isn't a coupling of the spins. The list leaves out further states, from +235 up."]}}